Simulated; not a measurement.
{"fragment": "F2", "formula": "F2", "face": "hexagonal MoSi₂(10-11)", "about": "Part of a network of reactions for the thermal atomic layer deposition of MoSi2 on itself. The slab was cut from the crystal at rev-vdW-DF2's lattice (a = 4.612, c = 6.600 Å), and is 6.8 Å thick, with its lowest 45% of atoms held and Si outermost. In rev-vdW-DF2 it had the lowest surface energy, by only 0.7%, of 24 endings of 6 low-index faces that aren't polar, each in its smallest cell, at chemical potentials midway between those of the film's equilibria with its two neighbouring solids. In rev-vdW-DF2's tests of this slab with Cl, CO and an adatom, a finer k-mesh than the energies' moved an energy of adsorption by up to 0.02 eV (1.5%), a wider cell (where the site was the same) by 0.02 eV (1.3%), and more held layers by 0.03 eV (2.0%), where the percentages are of those energies' mean size. The solid MoSi2 of a cycle's reactions is the usual form, against which this one's static energy is +0.028 eV an atom in rev-vdW-DF2. The film is taken to be this form of the crystal, though it may grow in another, or be amorphous.", "method": "Plane-wave PAW DFT. rev-vdW-DF2 made the structures and vibrations, from starts that learned potentials proposed, and r²SCAN+rVV10, optB88-vdW and RPBE are single points on those structures. optB88-vdW is close kin to rev-vdW-DF2, so their agreement shows little, and RPBE has no dispersion, so it binds large fragments too weakly. A star marks what is adsorbed. Each fragment is alone in its cell on a clean face, where a film that grows is crowded and rough. Energies are electronic, with no zero-point energy unless they say so. The slab is Mo18Si42, with its lowest 27 atoms held, in a cell of 1.07 nm² by 22.5 Å, with a dipole correction. Its k-mesh is 2×2 shifted for structures and 3×3 for energies, which are extrapolated from a Gaussian smearing of 0.2 eV. Each energy had a search for lower electronic states. rev-vdW-DF2's also tested for a magnet, and the other methods have spin only where it found one. Free molecules and solids were relaxed in rev-vdW-DF2 too, in cells and meshes of their own, and each method has one cutoff for them and the slab. Atoms count as bonded within 1.22 times the sum of their covalent radii plus 0.1 Å, and hollows of different stacking aren't told apart. Wavenumbers are with the slab held still, so by the reduced mass the stretch of a bond to one of its atoms is too low, by up to about half where that atom is much the lighter.", "search": "The learned potential PET-MAD relaxed 40 starts, which were made by docking it at random sites. Another learned potential relaxed 48 more starts. DFT relaxed 2 of the proposed structures.", "known_errors": ["Against 9 binding energies of H, O and small molecules on Ru, Rh and Ir, derived from measurements, the mean absolute error was 0.33 eV (29% of the mean size) in rev-vdW-DF2, 0.49 (43%) in r²SCAN+rVV10, 0.33 (29%) in optB88-vdW and 0.29 (25%) in RPBE. In rev-vdW-DF2, all of them were too strong. RPBE's error is mostly that of NH₃ and two alkanes, which it binds too weakly or not at all. In rev-vdW-DF2, 7 differences between them of over 0.2 eV (0.61 on average) were 25% off, and 100% had the right sign. So rev-vdW-DF2 missed our pass mark (0.2 eV and 25%, with differences under 50% off and 85% right in sign). Trends between faces are barely tested. No measured case had a halogen, a precursor or a large ligand, or was on Mo or a compound.", "A random 75 early fragments were searched again, about three times as hard and from another seed. In rev-vdW-DF2 that found a state over 0.1 eV lower (3% of a mean formation energy) in 6 of them, by at most 0.8 eV. The larger ones among them had had about 50 to 65 starts on PET-MAD, where later ones have 112."], "first_starts_that_became_something_else_on_PET-MAD": {"2 F*": 40}, "outcome": "No minimum was found in which it stays whole. In rev-vdW-DF2 the lowest of its starts relaxed to 2 F*.", "run_times": ["a search for a fragment's poses with the learned potential PET-MAD (62 atoms): 116 s on 16 vCPUs (Intel Xeon).", "relaxations with a learned potential, and not DFT (62 atoms): 6 s on one shared H100.", "rev-vdW-DF2 relaxation of a slab, 3 runs (60 to 62 atoms): 35 to 449 s each on 16 vCPUs (Intel Xeon).", "rev-vdW-DF2 single point on a slab, with a search for lower electronic states, 2 runs (60 atoms): 17 to 202 s each on 16 vCPUs (AMD EPYC).", "r²SCAN+rVV10 single point on a slab, with a search for lower electronic states (60 atoms): 61 s on 16 vCPUs (AMD EPYC).", "optB88-vdW single point on a slab, with a search for lower electronic states (60 atoms): 101 s on 16 vCPUs (Intel Xeon).", "RPBE single point on a slab, with a search for lower electronic states (60 atoms): 34 s on 16 vCPUs (Intel Xeon)."]}